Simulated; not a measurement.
{"material": "Fm-3m Rh(111) on I4/mmm La₂BiO₂(103)", "family": "joints between two conductors", "design": {"substrate": "La2BiO2", "film": "Rh", "fit": 1}, "method": "One abrupt interface between two stoichiometric slabs in vacuum, at 0 K, with the film strained to the substrate. Indices are on the axes of each space group's standard setting. Each crystal was relaxed beforehand in r²SCAN+rVV10 in VASP. The learned potential PET-MAD ranked its faces and endings, and with D3 chose the arrangement, and but for magnetic metals and some other magnets set the film's thinning and inner displacements and each slab's far face, which DFT holds as they are. r²SCAN+rVV10 in our DFT code (PAW, 480 eV, dipole correction) relaxed up to 6 Å on each side of the interface, and the same atoms of each slab alone, for up to three pairs of endings. The values are those of the pair with the highest work of separation less the cost of its two cuts, which is the potential's less what the bare slabs gain in DFT.", "check_against_measurements": {"summary": "The works were compared with published values for 30 pairs. The 6 pairs of solid elements, whose values rest on estimated surface energies, were 0.27 J/m² off (root mean square), but the 24 of a metal on a carbide, nitride or boride, mostly measured as liquid drops and then raised by 28% (the median by which the solid metals' calculated surface energies exceed their liquids' measured surface tensions), were 1.3 J/m² too high on average, and their differences hardly beat predicting none (1.15 against 1.26 J/m²). The work functions of 41 faces, nearly all of elements, were 0.31 eV off, and 0.11 eV too low on average. Works between other compounds, and the distance, are unchecked. About a fifth of the library was added after this comparison: most of its magnets, ordered alloys and semimetals, every crystal of over 24 atoms, and those with Pr, Nd or a noble gas.", "properties": {"work of separation": {"bar": "missed, with an error in a change of 1.18 J/m², against a bar of 0.45 and 1.44 for predicting no change", "least_change_taken_as_resolved": "1.45 J/m²"}, "contact potential": {"bar": "missed, with an error in a change of 0.41 eV, against a bar of 0.30 and 0.82 for predicting no change", "least_change_taken_as_resolved": "0.45 eV"}}}, "warnings": ["Nothing tests how far the two crystals would react in time, or whether this interface could be grown. Other faces, endings or oxygen contents can give very different values."], "substrate": {"formula": "La2BiO2", "space_group": "I4/mmm", "lattice_lengths_A": [4.058, 4.058, 14.129], "face": "(103)", "cells_in_the_ending": 1, "outer_planes_before_relaxing": "O, La₂Bi at 0.8 Å, O at 1.5 Å", "on_the_relaxed_bare_face": "each element's outermost atom lies at a depth of 0.0 Å for O, 0.5 Å for Bi and 0.7 Å for La", "bare_work_function_eV": 3.47}, "film": {"formula": "Rh", "space_group": "Fm-3m", "lattice_lengths_A": [3.795, 3.795, 3.795], "face": "(111)", "cells_in_the_ending": 1, "outer_planes_before_relaxing": "Rh, Rh at 2.2 Å", "note": "The lattice lengths are the unstrained crystal's, and the bare levels the strained film's.", "bare_work_function_eV": 5.21}, "fit": "12 cells of Rh(111) on 2 of La₂BiO₂(103), with [10-1] along [010], in 75.7 Å² and 112 atoms; the film is strained by +4.3% and −3.0% in the plane and −0.2% along its normal", "values": {"work_of_separation_J_per_m2": 2.3, "shortest_distance_across_A": 2.12, "contact_potential_eV": 1.74}, "standard_errors": {}, "definitions": {"work_of_separation_J_per_m2": "The energy to part the interface into two relaxed slabs, with the film still strained.", "shortest_distance_across_A": "The shortest distance between an atom of the substrate and one of the film.", "contact_potential_eV": "The film's work function less the substrate's, on the bare faces that join."}, "search": ["the learned potential PET-MAD, with D3's dispersion, relaxed 32 placings, and has a work of separation of 2.31 J/m² for this one", "La₂BiO₂ ends, before relaxing and in one cell of its face, in O, La₂Bi at 0.8 Å, O at 1.5 Å"], "other_endings": [], "bonding": "shortest distance across 2.12 Å (Rh–O, the film's atom first); contacts within 1.17 times their covalent radii and 0.7 Å of both atoms' shortest: Rh–O 2.6 per nm² at 2.12–2.15 Å, Rh–Bi 7.9 per nm² at 2.63–2.91 Å, Rh–La 11.9 per nm² at 2.86–3.40 Å", "structure": {"cell_A": [[-8.116, 0.0, 0.0], [-2.029, -9.325, 0.0], [0.0, 0.0, 38.4]], "symbols": "O La Bi La O O La Bi La O O La Bi La O O La Bi La O O La Bi La O O La Bi La O O La Bi La O O La Bi La O Rh Rh Rh Rh Rh Rh Rh Rh Rh Rh Rh Rh Rh Rh Rh Rh Rh Rh Rh Rh Rh Rh Rh Rh Rh Rh Rh Rh Rh Rh Rh Rh Rh Rh Rh Rh Rh Rh Rh Rh Rh Rh Rh Rh Rh Rh Rh Rh Rh Rh Rh Rh Rh Rh Rh Rh Rh Rh Rh Rh Rh Rh Rh Rh Rh Rh Rh Rh Rh Rh Rh Rh", "substrate_atoms": 40, "positions_from_the_learned_potential_A": [[-6.09, -5.55, 7.45], [-6.09, -7.72, 8.33], [-6.09, -1.65, 8.53], [-4.06, -4.61, 8.11], [-4.06, -6.81, 8.99], [-6.09, -7.93, 10.6], [-4.06, -0.88, 11.37], [-6.09, -3.84, 11.09], [-4.06, -7.03, 11.43], [-8.12, -9.25, 12.14], [-4.06, -1.27, 13.69], [-4.06, -3.56, 14.42], [-6.01, -6.59, 14.29], [-6.09, -0.37, 14.46], [-6.08, -2.6, 15.19], [-4.05, -4.07, 16.7], [-4.04, -6.33, 17.49], [-6.22, -9.26, 17.82], [-6.1, -3.21, 17.56], [-6.15, -5.53, 17.99], [-2.03, -5.55, 7.45], [-2.04, -7.72, 8.33], [-2.04, -1.65, 8.53], [-8.12, -4.61, 8.11], [-8.12, -6.81, 8.99], [-2.03, -7.93, 10.6], [-8.12, -0.88, 11.37], [-2.03, -3.84, 11.09], [-8.12, -7.03, 11.43], [-4.06, -9.25, 12.14], [-8.11, -1.28, 13.69], [-8.12, -3.54, 14.39], [-2.11, -6.61, 14.31], [-2.03, -0.36, 14.47], [-2.03, -2.6, 15.18], [-8.11, -4.04, 16.63], [-8.12, -6.36, 17.24], [-0.08, -0.19, 17.86], [-2.02, -3.21, 17.55], [-1.93, -5.53, 18.04], [-2.34, -6.57, 30.95], [-3.68, -7.35, 28.82], [-3.83, -5.8, 26.67], [-2.43, -6.59, 24.48], [-3.77, -7.39, 22.33], [-3.97, -5.78, 20.32], [-3.52, -8.9, 30.95], [-2.83, -0.36, 28.82], [-5.01, -8.13, 26.67], [-3.64, -8.91, 24.46], [-2.94, -0.37, 22.29], [-5.09, -8.14, 20.09], [-2.68, -1.91, 30.95], [-4.02, -2.69, 28.82], [-4.17, -1.13, 26.67], [-2.8, -1.91, 24.48], [-4.15, -2.68, 22.41], [-4.26, -1.23, 20.14], [-3.86, -4.24, 30.95], [-5.2, -5.02, 28.82], [-5.35, -3.46, 26.67], [-3.97, -4.26, 24.51], [-5.32, -5.03, 22.39], [-5.46, -3.48, 20.33], [-7.75, -6.57, 30.95], [-9.09, -7.35, 28.82], [-9.24, -5.8, 26.67], [-7.85, -6.58, 24.44], [-9.18, -7.36, 22.23], [-1.31, -5.74, 20.06], [-8.93, -8.9, 30.95], [-0.13, -0.36, 28.82], [-2.31, -8.13, 26.67], [-9.04, -8.9, 24.45], [-0.23, -0.36, 22.29], [-2.43, -8.1, 20.12], [-8.09, -1.91, 30.95], [-1.31, -2.69, 28.82], [-1.46, -1.13, 26.67], [-8.22, -1.9, 24.48], [-1.43, -2.68, 22.35], [-1.56, -1.17, 20.07], [-1.15, -4.24, 30.95], [-2.49, -5.02, 28.82], [-2.65, -3.46, 26.67], [-1.25, -4.26, 24.48], [-2.58, -5.04, 22.39], [-2.82, -3.46, 20.31], [-5.04, -6.57, 30.95], [-6.38, -7.35, 28.82], [-6.54, -5.8, 26.67], [-5.17, -6.59, 24.48], [-6.5, -7.36, 22.21], [-6.61, -5.78, 20.03], [-6.23, -8.9, 30.95], [-5.54, -0.36, 28.82], [-7.72, -8.13, 26.67], [-6.35, -8.9, 24.46], [-5.64, -0.36, 22.28], [-7.81, -8.14, 20.03], [-5.38, -1.91, 30.95], [-6.72, -2.69, 28.82], [-6.87, -1.13, 26.67], [-5.52, -1.89, 24.48], [-6.88, -2.67, 22.36], [-6.95, -1.19, 20.1], [-6.57, -4.24, 30.95], [-7.91, -5.02, 28.82], [-8.06, -3.46, 26.67], [-6.68, -4.25, 24.49], [-8.0, -5.06, 22.23], [-8.18, -3.46, 20.21]], "relaxed_positions_A": [[-6.09, -5.55, 7.45], [-6.09, -7.72, 8.33], [-6.09, -1.65, 8.53], [-4.06, -4.61, 8.11], [-4.06, -6.81, 8.99], [-6.09, -7.93, 10.6], [-4.06, -0.88, 11.37], [-6.09, -3.84, 11.09], [-4.06, -7.03, 11.43], [-8.12, -9.25, 12.14], [-4.06, -1.25, 13.69], [-4.06, -3.56, 14.4], [-6.07, -6.52, 14.25], [-6.09, -0.34, 14.46], [-6.09, -2.58, 15.18], [-4.06, -4.08, 16.66], [-4.04, -6.36, 17.43], [-6.23, -9.25, 17.85], [-6.11, -3.24, 17.53], [-6.17, -5.57, 17.97], [-2.03, -5.55, 7.45], [-2.04, -7.72, 8.33], [-2.04, -1.65, 8.53], [-8.12, -4.61, 8.11], [-8.12, -6.81, 8.99], [-2.03, -7.93, 10.6], [-8.12, -0.88, 11.37], [-2.03, -3.84, 11.09], [-8.12, -7.03, 11.43], [-4.06, -9.25, 12.14], [-8.12, -1.24, 13.69], [-8.12, -3.54, 14.36], [-2.06, -6.56, 14.28], [-2.04, -0.33, 14.47], [-2.04, -2.58, 15.18], [-8.12, -4.05, 16.59], [-8.13, -6.38, 17.18], [-0.09, -0.21, 17.86], [-2.02, -3.24, 17.53], [-1.93, -5.56, 18.01], [-2.33, -6.58, 30.97], [-3.66, -7.36, 28.84], [-3.82, -5.8, 26.69], [-2.42, -6.6, 24.5], [-3.76, -7.4, 22.31], [-3.94, -5.79, 20.26], [-3.51, -8.91, 30.97], [-2.82, -0.36, 28.84], [-5.0, -8.13, 26.69], [-3.64, -8.9, 24.49], [-2.91, -0.39, 22.3], [-5.09, -8.15, 20.11], [-2.66, -1.92, 30.97], [-4.0, -2.7, 28.84], [-4.15, -1.14, 26.69], [-2.79, -1.91, 24.5], [-4.15, -2.68, 22.41], [-4.24, -1.23, 20.13], [-3.85, -4.25, 30.97], [-5.19, -5.03, 28.84], [-5.34, -3.47, 26.69], [-3.95, -4.27, 24.52], [-5.3, -5.05, 22.38], [-5.46, -3.47, 20.3], [-7.74, -6.58, 30.97], [-9.08, -7.36, 28.84], [-9.23, -5.8, 26.69], [-7.85, -6.58, 24.46], [-9.16, -7.37, 22.24], [-1.28, -5.75, 20.05], [-8.92, -8.91, 30.97], [-0.11, -0.36, 28.84], [-2.29, -8.13, 26.69], [-9.04, -8.9, 24.48], [-0.23, -0.36, 22.31], [-2.42, -8.11, 20.11], [-8.07, -1.92, 30.97], [-1.3, -2.7, 28.84], [-1.45, -1.14, 26.69], [-8.21, -1.9, 24.51], [-1.42, -2.68, 22.35], [-1.54, -1.17, 20.07], [-1.14, -4.25, 30.97], [-2.48, -5.03, 28.84], [-2.63, -3.47, 26.69], [-1.24, -4.26, 24.5], [-2.56, -5.06, 22.38], [-2.8, -3.47, 20.3], [-5.03, -6.58, 30.97], [-6.37, -7.36, 28.84], [-6.52, -5.8, 26.69], [-5.15, -6.59, 24.49], [-6.48, -7.36, 22.25], [-6.6, -5.78, 20.04], [-6.21, -8.91, 30.97], [-5.52, -0.36, 28.84], [-7.71, -8.13, 26.69], [-6.34, -8.91, 24.49], [-5.63, -0.37, 22.28], [-7.78, -8.16, 20.06], [-5.37, -1.92, 30.97], [-6.71, -2.7, 28.84], [-6.86, -1.14, 26.69], [-5.51, -1.9, 24.5], [-6.86, -2.67, 22.36], [-6.96, -1.18, 20.09], [-6.55, -4.25, 30.97], [-7.89, -5.03, 28.84], [-8.04, -3.47, 26.69], [-6.66, -4.26, 24.5], [-7.99, -5.06, 22.25], [-8.17, -3.47, 20.22]], "largest_force_eV_per_A": 0.016}, "run_times": ["structure search with the learned potential PET-MAD and D3 (112 atoms): 118 s on 16 vCPUs (AMD EPYC).", "r²SCAN+rVV10 relaxation of a slab in our DFT code, 3 runs (40 to 112 atoms): 69 to 289 s each on 16 vCPUs (Intel Xeon).", "r²SCAN+rVV10 single point of a slab in our DFT code, 3 runs (40 to 112 atoms): 58 to 495 s each on 16 vCPUs (Intel Xeon)."]}